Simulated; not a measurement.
{"formula": "TiVWCo9", "space_group": "R3m", "property": "relaxed structure and formation energy", "method": {"name": "r²SCAN", "program": "dft", "known_error": "On magnetic metals in our tests, it missed measured formation enthalpies by 0.08 eV per atom and volumes by 2% on average. Its competing phases and elements may have used any of our builds. Put on one zero, their energies agreed within 0.13 meV per atom in nine of ten, but about one magnetic run in fifty ended in another state."}, "notes": ["A learned potential took the relaxation's first steps, and DFT finished it. No distortion of lower symmetry was looked for, except any that an order of spins or orbitals brings, so the crystal may be unstable against one.", "The values with spin–orbit coupling rest on a further run, with no atom moved and the spins started along c. All the others leave it out.", "The hull is built from a list of measured and predicted phases of these elements, in the same method. Most of those were relaxed by a learned potential and then loosely by DFT, which in a few left the potential's cell as it was.", "In our tests the cohesive energies of 22 transition metals missed by 0.4 eV per atom on average, and a compound carries its elements' errors in proportion.", "The states at the Fermi level are averaged over about 0.1 eV.", "A label such as Co1 counts that element's sites, in the structure's order.", "Our list of phases has no other structure of this formula, so none was compared.", "r²SCAN puts the magnetic metals Cr, Fe and Co too low in energy beside many of their compounds, so one that has been made can seem unstable, most of all where that element is among its competing phases. In our tests, the formation energies of CoSb, Co₂P, Zr₂Co, HfCo₂, FeGe, FeSi and Cr₃Si lay about 0.1 to 0.2 eV per atom above measured ones, but those of Pt's alloys with Cr or Fe (CrPt₃, FePt, FePt₃ and Fe₃Pt) lay about as far below.", "r²SCAN can give a metal moments that are too large, or that the real one lacks, and can choose the wrong order."], "structure": {"cell": {"a": 5.035, "c": 18.378}, "sites": [["Ti", "3a", 0, 0, 0], ["V", "3a", 0, 0, 0.2179], ["W", "3a", 0, 0, 0.7803], ["Co", "9b", 0.1608, 0.8392, 0.5552], ["Co", "9b", 0.1653, 0.8347, 0.3322], ["Co", "9b", 0.1714, 0.8286, 0.1113]], "relaxed_in": "r²SCAN", "before_relaxation": {"source": "a calculated one, made by putting other elements into a structure from the Materials Project or the Crystallography Open Database and relaxing it with the learned potential PET-OMat", "space_group": "R3m", "cell": {"a": 5.057, "c": 18.371}, "sites": [["Ti", "3a", 0, 0, 0], ["V", "3a", 0, 0, 0.2188], ["W", "3a", 0, 0, 0.7791], ["Co", "9b", 0.1611, 0.8389, 0.5552], ["Co", "9b", 0.1649, 0.8351, 0.3319], ["Co", "9b", 0.1713, 0.8287, 0.1116]]}}, "values": {"formation_energy_eV_per_atom": -0.016, "energy_above_hull_meV_per_atom": 79, "cohesive_energy_eV_per_atom": 5.01, "band_gap_eV": 0.0, "states_at_fermi_level_per_eV_per_atom": 0.87, "unenhanced_sommerfeld_coefficient_mJ_per_K2_per_mol_of_atoms": 2.06, "density_g_per_cm3": 10.04, "volume_Å3_per_atom": 11.21, "magnetic_order": "ferrimagnetic", "kind_of_order_is_decided_in_this_method": true, "net_moment_μB_per_formula_unit": 5.75, "formation_energy_with_spin_orbit_eV_per_atom": -0.015, "band_gap_with_spin_orbit_eV": 0.0, "states_at_fermi_level_with_spin_orbit_per_eV_per_atom": 0.88, "dimensions_of_bonding": 3, "is_polar": true, "nearest_neighbours_Å": {"Co–Co": 2.43, "V–Co": 2.46, "W–Co": 2.49, "Ti–Co": 2.52}, "neighbours": {"Ti": "12 Co (6 at 2.52, 3 at 2.53 and 3 at 2.54 Å) [cuboctahedron]", "V": "12 Co (3 at 2.46, 6 at 2.52 and 3 at 2.55 Å) [anticuboctahedron]", "W": "12 Co (3 at 2.49, 6 at 2.52 and 3 at 2.57 Å) [anticuboctahedron]", "Co1": "8 Co at 2.43 to 2.61 Å, 1 W at 2.49 Å, 2 V at 2.52 Å and 1 Ti at 2.54 Å [anticuboctahedron]", "Co2": "8 Co at 2.48 to 2.54 Å, 2 Ti at 2.52 Å, 1 V at 2.55 Å and 1 W at 2.57 Å [cuboctahedron]", "Co3": "8 Co at 2.45 to 2.59 Å, 1 V at 2.46 Å, 2 W at 2.52 Å and 1 Ti at 2.53 Å [anticuboctahedron]"}, "shortest_distances_of_other_pairs_Å": {"V–W": 3.48, "Ti–W": 3.58, "Ti–V": 3.6}, "lowest_mixture_of_other_formulas": [{"formula": "Co", "share_of_atoms": 0.607}, {"formula": "TiCo", "space_group": "Pm-3m", "share_of_atoms": 0.167, "formation_energy_eV_per_atom": -0.408, "structure_is_from": "the Materials Project"}, {"formula": "VCo", "space_group": "Pm-3m", "share_of_atoms": 0.119, "formation_energy_eV_per_atom": -0.155, "structure_is_from": "the Materials Project"}, {"formula": "V2W7", "space_group": "P-3m1", "share_of_atoms": 0.107, "formation_energy_eV_per_atom": -0.087, "structure_is_by_analogy": true}], "energy_above_that_mixture_meV_per_atom": 79}, "notes_on_the_results": {"notes": ["The formation energy is relative to ω-Ti (lower in r²SCAN than its usual form), bcc V, bcc W and ferromagnetic fcc Co (lower in r²SCAN than its usual form)."]}, "run_times": {"relaxation_and_ground_state": ["The learned potential PET-OMat, first guess at the structure, which DFT may not use (12 atoms): 12 s on 4 vCPUs (AMD EPYC).", "r²SCAN single point, 2 runs (12 atoms, spin-polarised): 99 s (108 k-points) and 3.0 min (245 k-points, light settings) on 4 vCPUs (Intel Xeon).", "r²SCAN relaxation (12 atoms, 320 k-points, spin-polarised, 6 steps): 34 s on 16 vCPUs (Intel Xeon).", "r²SCAN single point, 17 runs (12 atoms, light settings): from 14 s to 2.1 min (both of those: 245 k-points, spin-polarised) on 4 vCPUs, summing to 14 min.", "r²SCAN single point, 60 runs (spin-polarised): from 13 s (12 atoms, 700 k-points) to 95 s (12 atoms, 245 k-points, light settings) on 16 vCPUs, summing to 46 min.", "r²SCAN single point with band energies (12 atoms, 700 k-points, bands at 209 k-points, spin-polarised): 74 s on 16 vCPUs (Intel Xeon).", "r²SCAN single point with density of states (12 atoms, 196 k-points, 1,568-point k-mesh for the density of states, spin-polarised): 38 s on 16 vCPUs (Intel Xeon).", "r²SCAN+SOC single point with density of states (12 atoms, 196 k-points, 1,568-point k-mesh for the density of states): 2.1 min on 16 vCPUs (Intel Xeon).", "Together these used 15 vCPU-hours."]}}